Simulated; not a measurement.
{"formula": "Cu3(C5HO4N2)2·12H2O", "space_group": "P-1", "property": "a calculation that gave no result", "of": {"calculation": "magnetocrystalline anisotropy", "settings": {"functional": "r2SCAN", "self-consistent": false}}, "method": {"name": "magnetocrystalline anisotropy, for the crystal as relaxed in r²SCAN+U+rVV10 (U = 3 eV on Cu)", "program": "dft"}, "notes": ["The remaining notes are on the crystal's structure and ground state.", "In our tests on ten oxides and oxychlorides of divalent Cu, the gap in r²SCAN with a U missed measured ones by 0.4 eV on average, and was from 1.0 too narrow to 0.4 too wide.", "r²SCAN+U+rVV10 can choose the wrong magnetic order, or give one to a crystal that really has none."], "caution": "The crystal's structure or ground state is in some doubt; see the notes after the results.", "structure": {"cell": {"a": 8.498, "b": 8.896, "c": 8.774, "alpha": 97.07, "beta": 101.14, "gamma": 117.15}, "sites": [["N", "2i", 0.0245, 0.0991, 0.2256], ["N", "2i", 0.083, 0.9093, 0.6819], ["H", "2i", 0.0003, 0.3084, 0.0075], ["H", "2i", 0.0716, 0.7796, 0.171], ["H", "2i", 0.1762, 0.5788, 0.7824], ["H", "2i", 0.1311, 0.573, 0.1782], ["H", "2i", 0.3231, 0.2583, 0.9085], ["H", "2i", 0.2282, 0.5888, 0.0399], ["H", "2i", 0.3001, 0.4538, 0.5151], ["H", "2i", 0.3798, 0.6362, 0.8402], ["H", "2i", 0.4096, 0.3921, 0.7979], ["H", "2i", 0.4325, 0.8972, 0.854], ["H", "2i", 0.3834, 0.6607, 0.3092], ["H", "2i", 0.3986, 0.815, 0.4303], ["H", "2i", 0.3751, 0.9367, 0.1224], ["Cu", "1a", 0, 0, 0], ["Cu", "2i", 0.3207, 0.0783, 0.6631], ["C", "2i", 0.0118, 0.2312, 0.445], ["C", "2i", 0.0919, 0.7581, 0.4425], ["C", "2i", 0.1889, 0.3345, 0.4342], ["C", "2i", 0.1899, 0.2453, 0.2929], ["C", "2i", 0.3229, 0.2866, 0.1995], ["O", "2i", 0.0271, 0.6304, 0.3264], ["O", "2i", 0.0934, 0.8013, 0.0694], ["O", "2i", 0.1931, 0.5248, 0.1228], ["O", "2i", 0.2548, 0.8901, 0.4726], ["O", "2i", 0.287, 0.6633, 0.8674], ["O", "2i", 0.2645, 0.1822, 0.061], ["O", "2i", 0.3226, 0.2725, 0.7982], ["O", "2i", 0.494, 0.0068, 0.8235], ["O", "2i", 0.4694, 0.7588, 0.4012], ["O", "2i", 0.4807, 0.4156, 0.2512]], "relaxed_in": "r²SCAN+U+rVV10 (U = 3 eV on Cu)", "starting_structure": "a measured one from the Crystallography Open Database"}, "ground_state": {"method": "r²SCAN+U+rVV10", "program": "dft", "energy_above_hull_meV_per_atom": 123, "magnetic_order": "ferrimagnetic", "kind_of_order_is_decided_in_this_method": false}, "notes_on_the_results": {"notes": ["The anisotropy is not settled, since second variation couldn't be solved, and self-consistent runs alone aren't made for an order of so low a symmetry. The finest k-mesh has 27 points, with a smearing of 0.05 eV.", "The remaining notes are on the crystal's structure and ground state.", "The crystal's relaxation moved far from the starting structure.", "Its volume ends 11% smaller than in the measured structure from which it began. The calculation leaves out thermal and zero-point expansion.", "The lowest calculated mixture of competing phases rests on the fitted energy of Cu, with which that metal's compounds are usually off by 0.1 eV for each of its atoms, and seldom by over 0.3. Alloys and other metal-rich compounds of Cu are left out in r²SCAN+U+rVV10, and one of them might lower the mixture.", "The magnetic order is undecided, since the lowest states are too close to rank with confidence.", "The gap depends on the order: in r²SCAN+U+rVV10 and on the same k-points, another state, with opposed spins and no net moment, has a gap that is 0.05 eV wider."]}, "run_times": {"this_calculation": ["r²SCAN single point with force-theorem magnetic anisotropy, stopped by an error (63 atoms, 3×3×3 k-mesh, spin-polarised): 2.0 min on 16 vCPUs (Intel Xeon).", "r²SCAN single point (63 atoms, 3×3×3 k-mesh, spin-polarised): 37 s on 16 vCPUs (AMD EPYC).", "pymatgen, Ewald sums of magnetic dipoles: 2 s on 4 vCPUs (AMD EPYC).", "Together these used 42 vCPU-minutes."]}}